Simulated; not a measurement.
{"formula": "In4BiTe2", "space_group": "C2/m", "property": "optical response and colour of a metal", "method": {"name": "r²SCAN+rVV10", "program": "dft", "known_error": "In our tests on 21 metals, its reflectance near 633 nm missed the measured one by 4 percentage points in the median, but by 19 to 28 in copper, TiN and AuAl₂, and in an earlier test by 38 in VN."}, "notes": ["The spectrum is that of independent particles, without local fields or spin–orbit coupling. The free electrons' damping isn't calculated, but taken as 0.1 eV. The transitions between bands are smeared by 0.1 eV, and their lifetimes, which would smooth peaks and dips, are left out.", "A reflectance is a flat surface's at normal incidence, and the colour is that of its mirror reflection in daylight. They and ε are means over polarisations. The film is free-standing and has that mean ε, and the sunlight is AM1.5G. The sphere is far smaller than the wavelength, and a value for a range is a mean over photon energy. The dip is the lowest clear local minimum from 390 to 750 nm, and its place is only rough.", "The lowest plasmon is taken as the first energy at which ε₁ rises through zero with an ε₂ under 2, or under 5 if that zero is sharp. The strongest peak of energy loss can lie far higher. Over 8 eV ε₁ often grazes zero, so the plasmon can be many eV wide, and another zero could have counted. Its energy hasn't been tested against measurement."], "values": {"unscreened_plasma_energy_of_free_electrons_eV": 3.66, "least_unscreened_plasma_energy_over_polarisations_eV": 2.23, "polarisation_of_plasmon_and_onset": "in the direction in which the crystal conducts best", "lowest_plasmon_eV": 13.0, "interband_onset_eV": null, "reflectance_percent": {"450 nm": 52, "550 nm": 46, "633 nm": 48, "650 nm": 47}, "permittivity_at_633_nm": {"ε1": 1.7, "ε2": 15}, "dip_in_reflectance": {"wavelength_nm": 550, "reflectance_percent": 46}, "interband_ε2": {"0.5 eV": 51, "0.75 eV": 38, "1 eV": 27, "1.25 eV": 23, "1.5 eV": 19, "2 eV": 15, "3 eV": 14, "5 eV": 6.4}, "colour_CIELAB": {"L*": 74, "a*": 3, "b*": -4, "C*": 5}, "sunlight_absorbed_by_an_opaque_piece_percent": 45, "daylight_through_a_10_nm_film_percent": 29, "width_of_hyperbolic_range_eV": 0.0, "absorption_of_a_small_sphere_in_water_um2_per_um3": {"400 to 700 nm": 15, "700 to 1350 nm": 6.6}, "mean_interband_ε2_from_800_to_2500_nm": 30}, "structure": {"cell": {"a": 16.493, "b": 4.419, "c": 6.954, "beta": 115.64}, "sites": [["In", "4i", 0.0809, 0, 0.4784], ["In", "4i", 0.3535, 0, 0.9328], ["Bi", "2a", 0, 0, 0], ["Te", "4i", 0.2993, 0, 0.3112]], "relaxed_in": "r²SCAN+rVV10", "starting_structure": "a calculated one from the Alexandria database"}, "ground_state": {"method": "r²SCAN+rVV10", "program": "dft", "energy_above_hull_meV_per_atom": 105, "magnetic_order": "none"}, "notes_on_the_results": {"notes": ["The free electrons' plasma energy is 3.66 eV (4.3 along b, 4.1 nearly perpendicular to the bc plane and 2.2 at 9° from c). The plasmon is given for light polarised in the direction in which the crystal conducts best. That polarisation's ε₁ first rises through zero at 2.04 eV, but with an ε₂ of 14 that is too damped to count as a plasmon. The lowest zero that is sharp, or has little loss, is the plasmon at 13.00 eV.", "For light polarised in the direction in which the crystal conducts best, the ε₂ of the transitions between bands is already over 1 at 0.3 eV, the lowest energy that is looked at, so no onset is given. A clear window, in which it stays under 1 just above the plasmon, is looked for only where the plasmon lies under 5 eV.", "At 633 nm, by axis, ε is −0.78 + 19i perpendicular to the bc plane, −0.44 + 14i along b and 6.2 + 13i along c. Depending on the polarisation, the reflectance runs from 41 to 54%, a contrast of 13 points.", "The absorption of a small sphere of it in water has no strong, clear peak between 0.5 and 5 eV, but rises to 83 μm² per μm³ by 5 eV. The sphere's plasmon needs ε₁ near −3.5 and a small ε₂.", "From 0.38 eV to 2.24 eV, ε₁ is negative for one polarisation and positive for another, and that is the widest of several such stretches. But to count as hyperbolic it has to be larger in size than ε₂ in both, and no such range is 0.05 eV wide. Within that stretch it comes nearest at 0.58 eV, where ε is −53 + 68i along b and 14 + 39i along c."]}, "run_times": {"this_property": ["r²SCAN+rVV10 single point with independent-particle optics (7 atoms, 300 k-points, 112 bands, k·p interpolation between the k-points): 36 s on 16 vCPUs (AMD EPYC)."]}}